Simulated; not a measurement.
{"formula": "Li2PuF8", "space_group": "I4/mmm", "property": "orbital make-up of the electronic states", "method": {"name": "r²SCAN+U (U = 1 eV on Pu), with Löwdin's projections of the states", "program": "dft", "known_error": "We haven't tested it with a U on an f shell, and without a U another choice of orbitals often changes a share by 10 to 60% of itself, and typically moves a centre by 0.1 eV, or by 0.3 for an early metal's d and 0.7 for a metal's p."}, "notes": ["The DFT code projects the states on free atoms' orbitals, made orthogonal by Löwdin's method, and our own script averages over energy, so counts and shares are approximate.", "A shell's centre is the mean energy of the middle 80% of its filled states, over all its element's atoms, and its marks are the means around their 10% and 90% points. Its count includes its share of the bonds, so a formally empty shell has one too.", "What a shell has below the lowest energy that is counted, as in the 2s bands of N, O and F, is left out, so its count can be short.", "Energies are from the valence-band top, and states are counted down to −12 eV. A shell may have gaps between its marks, so its centre is a mean and needn't be a level. Weight in a distant band can pull a mark far out, and the centre too.", "The U lowers the filled states of the shell that it acts on and raises the empty ones, so these figures depend on its size.", "In reality the 5f states of Pu are much changed by spin–orbit coupling and by correlation, which are left out, so their figures are only a rough guide.", "The shares of the highest filled and the lowest empty state are means over any states that are degenerate with them. Those within 0.3 eV can differ, since a flatter band nearby can outweigh that state.", "The rest of the states lies in shells that aren't named, such as most elements' outer s, or in no orbital, as between the atoms. Most metals' empty p shells aren't projected on, so their neighbours' counts and shares take in part of that weight.", "The d shell of Pu is wide enough to take in part of the neighbours' states, so its weight in the filled states can be too high.", "The remaining notes are on the crystal's structure and ground state.", "r²SCAN+U can choose the wrong magnetic order, or give one to a crystal that really has none."], "caution": "The crystal's structure or ground state is in some doubt; see the notes after the results.", "structure": {"cell": {"a": 5.149, "c": 10.052}, "sites": [["Li", "4d", 0, 0.5, 0.25], ["Pu", "2a", 0, 0, 0], ["F", "16m", 0.2336, 0.2336, 0.124]], "relaxed_in": "r²SCAN+U (U = 1 eV on Pu)", "starting_structure": "a guess, made by putting other elements into a structure that a learned potential had relaxed, and scaling its cell"}, "values": {"filled_shells": {"Pu 6d": {"electrons_per_atom": 1.2, "centre_eV": -3.38, "lower_mark_eV": -3.8, "upper_mark_eV": -2.6}, "Pu 5f": {"electrons_per_atom": 4.4, "centre_eV": -1.79, "lower_mark_eV": -3.4, "upper_mark_eV": -0.3}, "F 2p": {"electrons_per_atom": 5.4, "centre_eV": -1.91, "lower_mark_eV": -3.5, "upper_mark_eV": -0.5}}, "shares_within_0.3_eV_of_the_valence_band_top_percent": {"F 2p": 77, "Pu 5f": 22, "the rest": 1}, "shares_within_0.3_eV_of_the_conduction_band_bottom_percent": {"Pu 5f": 76, "F 2p": 21, "the rest": 3}, "shares_of_the_highest_filled_state_percent": {"F 2p": 100}, "shares_of_the_lowest_empty_state_percent": {"Pu 5f": 81, "F 2p": 16, "the rest": 3}, "other_spins_edge_below_the_valence_band_top_eV": 0.1, "other_spins_edge_above_the_conduction_band_bottom_eV": 1.53, "top_and_bottom_have_opposite_spins": false}, "ground_state": {"method": "r²SCAN+U", "program": "dft", "energy_above_hull_meV_per_atom": 116, "magnetic_order": "ferromagnetic", "kind_of_order_is_decided_in_this_method": false}, "notes_on_the_results": {"notes": ["The remaining notes are on the crystal's structure and ground state.", "The ground state's moments on plutonium are the spins alone, without the orbital moments that spin–orbit coupling brings. The real moments on plutonium, and their order, may be quite different, or they may vanish.", "The magnetic order is undecided, since the lowest states are too close to rank with confidence.", "The gap depends on the order: in r²SCAN+U and on the same k-points, another state, with opposed spins and no net moment, has a gap that is 0.13 eV wider.", "An order of the f orbitals shifts atoms by up to 0.04 Å, which is averaged out in the structure that is given.", "The electrons with a U may settle in several states, and this is the lowest that a search found in this cell."]}, "run_times": {"this_property": ["r²SCAN+U single point with density of states (11 atoms, 7×7×7 k-mesh, 12×12×12 k-mesh for the density of states, spin-polarised): 33 s on 16 vCPUs (Intel Xeon)."]}}